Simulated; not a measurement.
{"formula": "Zr2FePtSb2", "space_group": "I-42d", "property": "relaxed structure and formation energy", "method": {"name": "r²SCAN", "program": "dft", "known_error": "On compounds other than oxides and halides in our tests, it missed measured formation enthalpies by 0.06 eV per atom and volumes by 1.6% on average. Its competing phases and elements may have used one too. Put on one zero, their energies agreed within 0.13 meV per atom in nine of ten, but about one magnetic run in fifty ended in another state."}, "notes": ["A learned potential took the relaxation's first steps, and DFT finished it. No distortion of lower symmetry was looked for, except any that an order of spins or orbitals brings, so the crystal may be unstable against one.", "The values with spin–orbit coupling rest on a further run, with no atom moved. All the others leave it out.", "The hull is built from a list of measured and predicted phases of these elements, in the same method. Most of those were relaxed by a learned potential and then loosely by DFT, which in a few left the potential's cell as it was.", "In our tests the cohesive energies of 22 transition metals missed by 0.4 eV per atom on average, and a compound carries its elements' errors in proportion.", "Our list of phases has no other structure of this formula, so none was compared.", "r²SCAN puts the magnetic metals Cr, Fe and Co too low in energy beside many of their compounds, so one that has been made can seem unstable, most of all where that element is among its competing phases. In our tests, the formation energies of CoSb, Co₂P, Zr₂Co, HfCo₂, FeGe, FeSi and Cr₃Si lay about 0.1 to 0.2 eV per atom above measured ones, but those of Pt's alloys with Cr or Fe (CrPt₃, FePt, FePt₃ and Fe₃Pt) lay about as far below.", "The gap in r²SCAN is typically 20 to 30% too narrow, by our tests."], "structure": {"cell": {"a": 6.256, "c": 12.384}, "sites": [["Zr", "8d", 0.2398, 0.25, 0.125], ["Fe", "4a", 0, 0, 0], ["Pt", "4b", 0, 0, 0.5], ["Sb", "8d", 0.7682, 0.25, 0.125]], "relaxed_in": "r²SCAN", "before_relaxation": {"source": "a calculated one from the Open Quantum Materials Database", "space_group": "I-42d", "cell": {"a": 6.29, "c": 12.443}, "sites": [["Zr", "8d", 0.24, 0.25, 0.125], ["Fe", "4a", 0, 0, 0], ["Pt", "4b", 0, 0, 0.5], ["Sb", "8d", 0.7685, 0.25, 0.125]]}}, "values": {"formation_energy_eV_per_atom": -0.826, "energy_above_hull_meV_per_atom": 0, "cohesive_energy_eV_per_atom": 5.3, "band_gap_eV": 1.2, "gap_is_direct": false, "least_direct_gap_eV": 1.37, "density_g_per_cm3": 9.28, "volume_Å3_per_atom": 20.19, "magnetic_order": "none", "formation_energy_with_spin_orbit_eV_per_atom": -0.819, "band_gap_with_spin_orbit_eV": 1.18, "least_direct_gap_with_spin_orbit_eV": 1.34, "dimensions_of_bonding": 3, "is_polar": false, "nearest_neighbours_Å": {"Fe–Sb": 2.64, "Zr–Fe": 2.66, "Zr–Pt": 2.74}, "neighbours": {"Zr": "2 Fe at 2.66 Å, 2 Pt at 2.74 Å and 6 Sb at 2.95 to 3.31 Å", "Fe": "4 Sb at 2.64 Å and 4 Zr at 2.66 Å", "Pt": "4 Zr at 2.74 Å and 4 Sb at 2.77 Å", "Sb": "2 Fe at 2.64 Å, 2 Pt at 2.77 Å and 6 Zr at 2.95 to 3.31 Å"}, "lowest_mixture_of_other_formulas": [{"formula": "ZrSb", "space_group": "Cmcm", "share_of_atoms": 0.4, "formation_energy_eV_per_atom": -0.814, "structure_is_from": "the Materials Project"}, {"formula": "Zr3Pt4Sb4", "space_group": "I-42m", "share_of_atoms": 0.367, "formation_energy_eV_per_atom": -1.019, "structure_is_from": "OQMD"}, {"formula": "Fe", "share_of_atoms": 0.167}, {"formula": "ZrPt", "space_group": "Cmcm", "share_of_atoms": 0.067, "formation_energy_eV_per_atom": -1.207, "structure_is_from": "the Materials Project"}], "energy_above_that_mixture_meV_per_atom": -46}, "notes_on_the_results": {"notes": ["The formation energy is relative to ω-Zr (lower in r²SCAN than its usual form), ferromagnetic bcc Fe, fcc Pt and rhombohedral Sb.", "The relaxed crystal is itself among the listed phases, one from OQMD.", "No moments survive from a start with parallel spins.", "The band gap is indirect, from the zone-boundary point k = (0.5, 0.5, 0) to a point near k = (0, 0, 0.93). The least direct gap lies at Γ. Here k is in the reciprocal axes of the conventional cell."]}, "run_times": {"relaxation_and_ground_state": ["The learned potential PET-OMat, first guess at the structure, which DFT may not use (12 atoms): 8 s on 4 vCPUs (Intel Xeon).", "r²SCAN single point, 3 runs (12 atoms): from 11 s (32 k-points) to 36 s (36 k-points, spin-polarised) on 4 vCPUs (AMD EPYC), summing to 69 s.", "r²SCAN relaxation (12 atoms, 36 k-points, 5 steps): 23 s on 4 vCPUs (AMD EPYC).", "r²SCAN single point with band energies, 3 runs (12 atoms, 36 k-points): from 18 s (bands at 16 k-points) to 26 s (bands at 50 k-points) on 4 vCPUs (AMD EPYC), summing to 65 s.", "r²SCAN+SOC single point with band energies (12 atoms, 32 k-points, bands at 10 k-points): 20 s on 16 vCPUs (AMD EPYC).", "Together these used 16 vCPU-minutes."]}}